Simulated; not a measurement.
{"formula": "Bi3CuO6", "space_group": "P2/m", "property": "elastic stiffness", "method": {"name": "r²SCAN, from the stresses under strains of about 1% with the atoms relaxed, at 0 K", "program": "dft", "known_error": "In our tests of r²SCAN on semiconductors and insulators without moments, the bulk modulus was typically 6% from the measured one (167 crystals), and the shear modulus 4%, mostly too high (57)."}, "notes": ["The constants are the independent ones, in Voigt's notation, with x along a and y in the plane of a and b.", "The first three moduli are a polycrystal's, as Hill's means of Reuss's and Voigt's bounds, and they give the sound speeds and the Debye temperature. The hydrostatic bulk modulus is a single crystal's, in the limit of zero pressure. The minimum conductivity is Cahill's estimate of what vibrations alone would carry in the same solid fully disordered, at high temperature, and isn't the crystal's.", "An elastically stable crystal can still have unstable vibrations.", "The values leave out spin–orbit coupling.", "The remaining notes are on the crystal's structure and ground state.", "r²SCAN binds monovalent Cu in oxides too weakly against divalent Cu and the metal, by about 0.1 eV for each Cu atom in our test against measurement. So it makes Cu₂O unstable against CuO and Cu, though the real one is stable.", "The ground state's two gaps alone don't show whether spin–orbit coupling has inverted the bands.", "r²SCAN puts Cu's and Ag's filled d levels too high, so such a compound's gap is typically 0.8 to 1.5 eV too narrow, and can close."], "structure": {"cell": {"a": 3.979, "b": 5.561, "c": 6.758, "beta": 102.42}, "sites": [["Bi", "1a", 0, 0, 0], ["Bi", "2n", 0.3716, 0.5, 0.7267], ["Cu", "1c", 0, 0, 0.5], ["O", "2j", 0.5, 0.2643, 0], ["O", "4o", 0.0799, 0.233, 0.3221]], "relaxed_in": "r²SCAN", "starting_structure": "a calculated one, made by putting other elements into a structure from the Materials Project or the Crystallography Open Database and relaxing it with the learned potential PET-OMat"}, "values": {"bulk_modulus_GPa": 93.3, "shear_modulus_GPa": 36.6, "young_modulus_GPa": 97.0, "poisson_ratio": 0.33, "elastically_stable": true, "elastic_constants_GPa": {"C11": 109, "C12": 71.6, "C13": 64.6, "C22": 246, "C23": 45.8, "C33": 175, "C44": 19.7, "C55": 45.0, "C66": 27.5, "C15": -6.9, "C25": -7.1, "C35": -30.5, "C46": -0.3}, "density_g_per_cm3": 8.94, "hydrostatic_bulk_modulus_GPa": 87.2, "bulk_modulus_bounds_GPa": [87.2, 99.4], "shear_modulus_bounds_GPa": [31.4, 41.7], "universal_anisotropy_index": 1.8, "bulk_over_shear_modulus": 2.55, "young_moduli_along_x_y_z_GPa": [72.3, 199, 121], "linear_compressibilities_along_x_y_z_per_TPa": [6.1, 1.72, 3.65], "longitudinal_sound_speed_km_per_s": 3.99, "transverse_sound_speed_km_per_s": 2.02, "mean_sound_speed_km_per_s": 2.27, "debye_temperature_K": 276, "minimum_lattice_thermal_conductivity_W_per_m_K": 0.75}, "ground_state": {"method": "r²SCAN", "program": "dft", "energy_above_hull_meV_per_atom": 56, "magnetic_order": "none"}, "notes_on_the_results": {"notes": ["The remaining notes are on the crystal's structure and ground state.", "The crystal's relaxation began in space group P-1 with 10 atoms in the primitive cell, and ended within 0.03 Å of the higher symmetry of space group P2/m."]}, "run_times": {"this_property": ["r²SCAN relaxation in a fixed cell for the elastic constants, 9 runs (10 atoms, 352 k-points): from 12 s (1 step) to 69 s (6 steps) on 16 vCPUs (AMD EPYC), summing to 7.5 min."]}}